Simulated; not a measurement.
{"formula": "CoInCrS3", "space_group": "P2_1/m", "property": "band gap", "method": {"name": "HSE06, without phonons or spin–orbit coupling", "program": "dft", "known_error": "In our tests on 44 magnetic insulators of 3d metals, HSE06 missed the measured gap, mostly an edge of absorption, by 0.7 eV on average, and was usually too wide."}, "notes": ["Whether the gap is direct is judged in the zone of the magnetic cell, which is twice as large as the crystal's primitive cell and folds its bands.", "HSE06 can open a false gap in a magnetic chalcogenide, pnictide or intermetallic compound of V, Cr, Fe, Co or Ni that is really a metal, or make a real gap far too wide: in one of our tests three times the measured one.", "HSE06 with spin–orbit coupling isn't set up here for magnets.", "Spin–orbit coupling, which is left out, may change this gap.", "The remaining notes are on the crystal's structure and ground state.", "Without a U, r²SCAN can turn an insulating sulfide or selenide with moments into a metal, as r²SCAN did GaV₄S₈ in our tests, though most such metals had no gap in HSE06 either.", "r²SCAN can give a metal moments that are too large, or that the real one lacks, and can choose the wrong order.", "r²SCAN puts the magnetic metals Cr, Fe and Co too low in energy beside many of their compounds, so this crystal's energy above the hull may be too high."], "caution": "Some of these results are doubtful; see the notes after them.", "values": {"band_gap_eV": 0.84, "gap_type": "indirect", "least_direct_gap_eV": 0.93, "band_gap_with_spin_orbit_eV": null}, "structure": {"cell": {"a": 7.64, "b": 3.528, "c": 9.478, "beta": 111.65}, "sites": [["Co", "2e", 0.0284, 0.25, 0.1025], ["In", "2e", 0.4868, 0.25, 0.7761], ["Cr", "2e", 0.9687, 0.25, 0.6564], ["S", "2e", 0.1673, 0.25, 0.9261], ["S", "2e", 0.2443, 0.25, 0.3342], ["S", "2e", 0.8369, 0.25, 0.3851]], "relaxed_in": "r²SCAN", "starting_structure": "a calculated one from the Alexandria database"}, "ground_state": {"method": "r²SCAN", "program": "dft", "energy_above_hull_meV_per_atom": 153, "band_gap_eV": 0.0, "magnetic_order": "antiferromagnetic"}, "notes_on_the_results": {"notes": ["HSE06's state is the lower of two that were found with the d or f orbitals filled differently, by 11 meV per atom.", "The structure was relaxed as a metal's, since r²SCAN leaves it no gap."]}, "run_times": {"this_property": ["HSE06 single point with band energies, 3 runs (24 atoms, 30 k-points, spin-polarised): from 1.9 min (bands at 9 k-points) to 2.6 min (bands at 7 k-points) on 32 vCPUs (AMD EPYC), summing to 7.1 min.", "PBEsol+U single point, 6 runs (24 atoms, 6 k-points, spin-polarised): 13 to 19 s each on 4 vCPUs (AMD EPYC), summing to 97 s.", "PBEsol+U search for the lowest filling of the orbitals (24 atoms, 6 k-points, spin-polarised, light settings): 4.7 min on 4 vCPUs (AMD EPYC).", "Together these used 4.2 vCPU-hours."]}}